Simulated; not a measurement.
{"fragment": "Mo(CH3C(CH2)(CH3)N)", "formula": "MoC4H8N", "face": "tetragonal MoSi₂(112)", "about": "Part of a network of reactions for the thermal atomic layer deposition of MoSi2 on itself. The slab was cut from the crystal at rev-vdW-DF2's lattice (a = 3.215, c = 7.867 Å), and is 8.3 Å thick, with its lowest 57% of atoms held and Si outermost. In rev-vdW-DF2 it had the lowest surface energy of 19 endings of 9 low-index faces that aren't polar, each in its smallest cell, at chemical potentials midway between those of the film's equilibria with its two neighbouring solids. In rev-vdW-DF2's tests of this slab with Cl, CO and an adatom, a finer k-mesh than the energies' moved an energy of adsorption by up to 0.02 eV (1.8%), a wider cell (where the site was the same) by 0.03 eV (2.3%), and more held layers by 0.09 eV (7.4%), where the percentages are of those energies' mean size. Its outer atoms shift off their symmetric places, in patterns that lie within 0.02 eV a cell of one another. The film is taken to be this form of the crystal, though it may grow in another, or be amorphous.", "method": "Plane-wave PAW DFT. rev-vdW-DF2 made the structures and vibrations, from starts that learned potentials proposed, and r²SCAN+rVV10, optB88-vdW and RPBE are single points on those structures. optB88-vdW is close kin to rev-vdW-DF2, so their agreement shows little, and RPBE has no dispersion, so it binds large fragments too weakly. A star marks what is adsorbed. Each fragment is alone in its cell on a clean face, where a film that grows is crowded and rough. Energies are electronic, with no zero-point energy unless they say so. The slab is Mo24Si60, with its lowest 48 atoms held, in a cell of 1.24 nm² by 27.5 Å, with a dipole correction. Its k-mesh is 2×2 shifted for structures and 3×3 for energies, which are extrapolated from a Gaussian smearing of 0.2 eV. Each energy had a search for lower electronic states. rev-vdW-DF2's also tested for a magnet, and the other methods have spin only where it found one. Free molecules and solids were relaxed in rev-vdW-DF2 too, in cells and meshes of their own, and each method has one cutoff for them and the slab. Atoms count as bonded within 1.22 times the sum of their covalent radii plus 0.1 Å, and hollows of different stacking aren't told apart. Wavenumbers are with the slab held still, so by the reduced mass the stretch of a bond to one of its atoms is too low, by up to about half where that atom is much the lighter.", "search": "The learned potential PET-MAD relaxed 112 starts, which were made by docking it at random sites. It then tried 96 changes to the lowest. Another learned potential relaxed 144 more starts. DFT relaxed 5 of the proposed structures.", "known_errors": ["Against 9 binding energies of H, O and small molecules on Ru, Rh and Ir, derived from measurements, the mean absolute error was 0.33 eV (29% of the mean size) in rev-vdW-DF2, 0.49 (43%) in r²SCAN+rVV10, 0.33 (29%) in optB88-vdW and 0.29 (25%) in RPBE. In rev-vdW-DF2, all of them were too strong. RPBE's error is mostly that of NH₃ and two alkanes, which it binds too weakly or not at all. In rev-vdW-DF2, 7 differences between them of over 0.2 eV (0.61 on average) were 25% off, and 100% had the right sign. So rev-vdW-DF2 missed our pass mark (0.2 eV and 25%, with differences under 50% off and 85% right in sign). Trends between faces are barely tested. No measured case had a halogen, a precursor or a large ligand, or was on Mo or a compound.", "In all 26 whole reactions that were checked against tabulated enthalpies (of metal halides, carbonyls and RuO₄), all four methods put the way from the gaseous precursor to the film too far uphill, by a mean 1.6 to 1.9 eV a molecule (47% to 57% of the mean size). Their spread doesn't show this error, and how it's shared among the steps is unknown.", "A random 75 early fragments were searched again, about three times as hard and from another seed. In rev-vdW-DF2 that found a state over 0.1 eV lower (3% of a mean formation energy) in 6 of them, by at most 0.8 eV. The larger ones among them had had about 50 to 65 starts on PET-MAD, where later ones have 112."], "first_starts_that_became_something_else_on_PET-MAD": {"Mo(cyclo[C(CH3)2CH2N])*": 10}, "formation_energy_eV": {"reaction": "Mo(solid) + 4 CH4(g) + NH3(g) → Mo(CH3C(CH2)(CH3)N)* + 5.5 H2(g)", "rev-vdW-DF2": 2.56, "r²SCAN+rVV10": 2.94, "optB88-vdW": 2.46, "RPBE": 3.83, "range": "1.37 eV, 46% of their mean size (0.48 eV without RPBE)", "signs": "agree"}, "in_rev-vdW-DF2": {"bonded": "Mo to 2 Mo and 5 Si; C to 1 Si", "bonds_to_the_slab_Å": {"Mo1–Si(s)": [2.48, 2.52, 2.65, 2.69, 2.77], "Mo1–Mo(s)": [3.15, 3.26], "C2–Si(s)": [1.93]}, "own_bonds_Å": {"C2–C5": 1.57, "C5–C6": 1.54, "C5–C10": 1.54, "Mo1–N14": 1.78, "C5–N14": 1.44}, "bader_charge_e": -0.38, "bader_charges_e": {"Mo1": 0.8, "C2": -0.64, "C5": 0.38, "C6": 0.02, "C10": 0.03, "N14": -1.0}, "work_function_eV": {"clean": 4.58, "with_it": 4.34}, "d_band_centre_of_the_bonded_atoms_when_clean_eV": -0.28, "largest_move_of_a_slab_atom_Å": 0.32, "poses_and_their_eV_above_it_on_the_structures_mesh": [["Mo to 2 Mo and 5 Si; C to 1 Si", 0.0], ["Mo to 2 Mo and 5 Si; C to 1 Si", 0.09], ["Mo to 2 Mo and 5 Si; C to 1 Si; N to 1 Mo and 1 Si", 0.18], ["Mo to 2 Mo and 5 Si; C to 1 Si (×2); N to 1 Mo and 1 Si", 0.38], ["Mo to 2 Mo and 5 Si; C to 1 Si; N to 1 Mo and 1 Si", 0.52]], "structure_Å": "Mo1 0.00 0.00 0.85; C2 1.06 3.50 2.10; H3 0.87 4.47 2.59; H4 2.14 3.28 2.24; C5 0.22 2.42 2.87; C6 -1.24 2.90 3.03; H7 -1.27 3.84 3.59; H8 -1.82 2.14 3.58; H9 -1.71 3.05 2.05; C10 0.85 2.21 4.26; H11 0.88 3.17 4.81; H12 1.88 1.83 4.16; H13 0.27 1.49 4.84; N14 0.22 1.14 2.20; Si(s) -0.04 -0.17 -1.79; Mo(s) 2.39 -0.94 -1.16; Mo(s) -0.81 2.25 -1.20; Si(s) 1.56 1.42 -0.44; Si(s) -1.65 -1.79 -0.46; Si(s) 0.76 -2.47 0.11; Si(s) -2.31 0.62 0.03; Si(s) 0.93 3.76 0.19"}, "run_times": ["a search for a fragment's poses with the learned potential PET-MAD (98 atoms): 504 s on 16 vCPUs (AMD EPYC).", "relaxations with a learned potential, and not DFT (98 atoms): 35 s on one shared H100.", "rev-vdW-DF2 relaxation of a slab, 6 runs (84 to 98 atoms): 23 to 264 s each on 16 vCPUs (AMD EPYC, Intel Xeon).", "rev-vdW-DF2 single point on a slab, with a search for lower electronic states, 3 runs (84 to 98 atoms): 18 to 404 s each on 16 vCPUs (AMD EPYC).", "r²SCAN+rVV10 single point on a slab, with a search for lower electronic states, 2 runs (84 to 98 atoms): 123 to 248 s each on 16 vCPUs (AMD EPYC).", "optB88-vdW single point on a slab, with a search for lower electronic states, 2 runs (84 to 98 atoms): 34 to 53 s each on 16 vCPUs (AMD EPYC).", "RPBE single point on a slab, with a search for lower electronic states, 2 runs (84 to 98 atoms): 23 to 41 s each on 16 vCPUs (AMD EPYC).", "rev-vdW-DF2 force constants of an adsorbate by finite differences in the DFT code, 3 runs (98 atoms): 336 to 453 s each on 16 vCPUs (AMD EPYC)."]}